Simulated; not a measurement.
{"formula": "SrCaMgF6", "space_group": "P-31c", "property": "Seebeck coefficient against doping and temperature", "of": {"carriers": "electrons"}, "method": {"name": "Boltzmann equation at a constant relaxation time, on HSE06's bands with spin–orbit coupling, as our own script fitted them to its levels and r²SCAN's", "program": "The DFT code and BoltzTraP2 26.3.1", "known_error": "In our only tests with gaps over 1 eV in r²SCAN, on three oxides and TiCoSb, whose gaps reach 2.2 eV, it fell short of all 14 measured coefficients, typically by a third. Our checks add no k-points between the lines that a note describes, so a value can occasionally be off by several times what they show, above all where many bands cross near an edge, as in a supercell."}, "notes": ["Each mass is that of one parabolic band with as many electrons and the same conductivity or Seebeck coefficient.", "The values without an axis are for grains of all orientations side by side.", "While one sign of carrier conducts, the coefficient depends on how the relaxation time changes with energy, and not on its length. The second set of values has scattering in proportion to the density of states, which in doped crystals missed measurements by more, nearly always falling short, and sometimes had the wrong sign.", "The highest power factor is sought among the dopings of 10¹⁷ to 10²¹ per cm³ that give the coefficient the carriers' own sign, and leave the Fermi level within 0.5 eV of the gap.", "Doping only moves the Fermi level in the static crystal's bands, which is crude at 10²¹ per cm³. Phonon drag and polarons are left out, and whether the crystal can be so doped or so heated isn't calculated.", "The remaining notes are on the crystal's structure and ground state.", "The gap of a halide in r²SCAN is typically 25 to 35% too narrow, by our tests."], "structure": {"cell": {"a": 5.596, "c": 10.064}, "sites": [["Sr", "2b", 0, 0, 0], ["Ca", "2c", "1/3", "2/3", 0.25], ["Mg", "2d", "2/3", "1/3", 0.25], ["F", "12i", 0.0335, 0.372, 0.6405]], "relaxed_in": "r²SCAN", "starting_structure": "a calculated one from the Alexandria database"}, "values": {"net_doping_per_cm3": [1e+18, 1e+19, 1e+20, 1e+21], "seebeck_coefficient_microvolt_per_K": {"300 K": [-419, -227, -76, null], "600 K": [-509, -313, -135, null], "900 K": [-562, -365, -178, null]}, "seebeck_coefficient_with_scattering_by_density_of_states_microvolt_per_K": {"300 K": [-375, -187, null, null], "600 K": [-463, -269, -100, null], "900 K": [-515, -319, -138, null]}, "seebeck_coefficient_by_axis_microvolt_per_K": {"a": {"300 K": [-419, -227, -76, null], "600 K": [-509, -313, -135, null], "900 K": [-562, -364, -178, null]}, "c": {"300 K": [null, null, null, null], "600 K": [-509, -313, -135, null], "900 K": [-563, -366, -179, null]}}, "conductivity_over_relaxation_time_1e18_per_ohm_m_s": {"300 K": [0.05, 0.5, 4.9, null], "600 K": [0.049, 0.49, 4.8, null], "900 K": [0.048, 0.48, 4.8, null]}, "conductivity_over_relaxation_time_by_axis_1e18_per_ohm_m_s": {"a": {"300 K": [0.049, 0.49, 4.8, null], "600 K": [0.049, 0.49, 4.8, null], "900 K": [0.048, 0.48, 4.7, null]}, "c": {"300 K": [null, null, 4.9, null], "600 K": [0.05, 0.5, 4.9, null], "900 K": [0.049, 0.49, 4.8, null]}}, "fermi_level_above_the_conduction_band_bottom_eV": {"300 K": [-0.06, 0.01, 0.13, null], "600 K": [-0.17, -0.05, 0.12, null], "900 K": [-0.31, -0.13, 0.09, null]}, "conductivity_mass_in_electron_masses": {"300 K": [0.57, 0.57, 0.58, null], "600 K": [0.58, 0.58, 0.59, null], "900 K": [0.58, 0.59, 0.59, null]}, "seebeck_mass_in_electron_masses": {"300 K": [0.56, 0.56, 0.56, null], "600 K": [0.56, 0.56, 0.57, null], "900 K": [0.57, 0.57, 0.57, null]}, "highest_power_factor_over_relaxation_time_1e10_W_per_m_K2_s": {"300 K": 3.1, "600 K": null, "900 K": 16}, "doping_at_that_power_factor_per_cm3": {"300 K": 4e+19, "600 K": null, "900 K": 2e+20}, "seebeck_coefficient_at_that_power_factor_microvolt_per_K": {"300 K": -134, "600 K": null, "900 K": -131}, "gap_of_these_bands_eV": 9.06}, "ground_state": {"method": "r²SCAN", "program": "dft", "energy_above_hull_meV_per_atom": 79, "magnetic_order": "none"}, "notes_on_the_results": {"notes": ["The bands are r²SCAN's, corrected by a fit to HSE06's own levels at 36 k-points. Near the edges the fit misses a point that is left out of it by about 1 meV, on average.", "The bands have a gap of 9.06 eV, against a gap of 7.67 eV in r²SCAN with spin–orbit coupling.", "Within 0.3 eV of their bottom, the conduction bands have minima at Γ (one valley).", "The sums count the calculated bands' states within 1.2 eV of the band edges, with BoltzTraP2's limit on the Fermi function's argument (fd._FD_XMAX) set to 60. For the second set, our script finds the mean squared velocity at each energy in bins of 0.005 meV, on up to eight randomly shifted k-meshes.", "BoltzTraP2 interpolated the bands from 150 k-points that symmetry leaves distinct, and misses further points near the edges by about 2 meV. The crystal's lattice planes lie up to 10.1 Å apart, so each k-point near a band edge was put on a line of 16 across the zone, at right angles to those planes. As a check, the sums were repeated with lines of half as many, and with a Fourier series that is smoother from one line to the next, each time with other random shifts. That changes the given tables of Seebeck coefficients and conductivities by 5% or less, with a coefficient's size taken as at least 86 μV/K and at most 500. Any that it changes by over 5%, or doesn't give, is null, as is an axis's coefficient wherever its conductivity is. So is any mass or power factor that rests on one, or itself changes by over 10%, or whose best doping isn't settled.", "A Seebeck coefficient is also null where the Fermi level would lie over 0.5 eV beyond the gap, which wasn't calculated."]}, "run_times": {"this_property": ["r²SCAN+SOC single point with band energies, 3 runs (18 atoms, 48 k-points): from 14 s (bands at 6 k-points) to 57 s (bands at 57 k-points) on 16 vCPUs (Intel Xeon), summing to 89 s.", "Gaussian-process model of a hybrid's correction to the bands, 3 runs: 2 to 3 s each on 4 vCPUs (AMD EPYC), summing to 7 s.", "HSE06+SOC single point with band energies, 3 runs (18 atoms, 18 k-points, light settings): from 72 s to 5.7 min (both of those: bands at 9 k-points) on 16 vCPUs, summing to 10 min.", "r²SCAN+SOC single point with band energies, 2 runs (18 atoms, 48 k-points, bands at 56 k-points): 26 to 27 s each on 16 vCPUs (Intel Xeon).", "BoltzTraP2, band interpolation and Boltzmann transport, 3 runs (18 atoms): from 32 s to 35 s (both of those: 27 bands, 150 irreducible k-points) on 4 vCPUs (AMD EPYC), summing to 1.7 min.", "BoltzTraP2, band interpolation and search for valleys (18 atoms, 27 bands, 44 irreducible k-points): 3 s on 4 vCPUs (AMD EPYC).", "Together these used 3.5 vCPU-hours."]}}